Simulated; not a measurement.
{"formula": "Cs6PbCl8", "space_group": "R-3", "property": "orbital make-up of the electronic states", "method": {"name": "r²SCAN+rVV10, with Löwdin's projections of the states", "program": "our DFT code", "known_error": "In our tests on 61 crystals, our DFT code and VASP agreed within 0.05 eV on a centre and 1 point on a share nine times in ten, but another choice of orbitals often changes a share by 10 to 60% of itself, and typically moves a centre by 0.1 eV, or by 0.3 for an early metal's d and 0.7 for a metal's p."}, "notes": ["Our DFT code projects the states on free atoms' orbitals, made orthogonal by Löwdin's method, and our own script averages over energy, so counts and shares are approximate.", "A shell's centre is the mean energy of the middle 80% of its filled states, over all its element's atoms, and its marks are the means around their 10% and 90% points. Its count includes its share of the bonds, so a formally empty shell has one too.", "Energies are from the valence-band top, and states are counted down to −17 eV. A shell may have gaps between its marks, so its centre is a mean and needn't be a level. Weight in a distant band can pull a mark far out, and the centre too.", "The shares of the highest filled and the lowest empty state are means over any states that are degenerate with them. Those within 0.3 eV can differ, since a flatter band nearby can outweigh that state.", "The rest of the states lies in shells that aren't named, such as most elements' outer s, or in no orbital, as between the atoms. Most metals' empty p shells aren't projected on, so their neighbours' counts and shares take in part of that weight.", "The empty d shell of Cs isn't projected on, so the other atoms' shares take in part of that weight.", "These states are calculated without spin–orbit coupling, which would split Cs 5p and Pb 6p.", "The remaining notes are on the crystal's structure and ground state.", "Without spin–orbit coupling, the gap in r²SCAN+rVV10 of a halide of Tl or Pb is typically about 10% too narrow.", "With spin–orbit coupling a gap in r²SCAN+rVV10 is usually too narrow, so it needn't be nearer the real one than the gap without."], "structure": {"cell": {"a": 9.92, "c": 20.004}, "sites": [["Cs", "18f", 0.0168, 0.4079, 0.9174], ["Pb", "3a", 0, 0, 0], ["Cl", "6c", 0, 0, 0.3437], ["Cl", "18f", 0.0081, 0.2465, 0.0811]], "relaxed_in": "r²SCAN+rVV10", "starting_structure": "a calculated one from the Alexandria database"}, "values": {"filled_shells": {"Cs 5p": {"electrons_per_atom": 6.0, "centre_eV": -6.55, "lower_mark_eV": -6.9, "upper_mark_eV": -6.2}, "Pb 6s": {"electrons_per_atom": 1.9, "centre_eV": -5.65, "lower_mark_eV": -7.4, "upper_mark_eV": 0.0}, "Pb 6p": {"electrons_per_atom": 1.3, "centre_eV": null, "lower_mark_eV": null, "upper_mark_eV": -2.1}, "Cl 3p": {"electrons_per_atom": 5.7, "centre_eV": -1.12, "lower_mark_eV": -2.1, "upper_mark_eV": -0.5}}, "shares_within_0.3_eV_of_the_valence_band_top_percent": {"Cl 3p": 78, "Pb 6s": 19, "the rest": 3}, "shares_within_0.3_eV_of_the_conduction_band_bottom_percent": {"Pb 6p": 58, "Cl 3p": 13, "the rest": 29}, "shares_of_the_highest_filled_state_percent": {"Cl 3p": 78, "Pb 6s": 19, "the rest": 3}, "shares_of_the_lowest_empty_state_percent": {"Pb 6p": 49, "Cl 3p": 13, "the rest": 38}}, "ground_state": {"method": "r²SCAN+rVV10", "program": "our DFT code", "energy_above_hull_meV_per_atom": 29, "magnetic_order": "none"}, "notes_on_the_results": {"notes": ["Part of Pb 6p lies far down, among the s bands, which pull its lower mark down to −13.6 eV, and can pull its centre too, which comes out at −3.91 eV, so neither is given as a value.", "The highest energy at which Cs 5p holds most of the states is −6.14 eV, and the next band begins 3.80 eV above that."]}, "run_times": {"this_property": ["Our DFT code, r²SCAN+rVV10 single point with density of states (15 atoms, 4×4×4 k-mesh, 7×7×7 k-mesh for the density of states): 20 s on 16 vCPUs (AMD EPYC)."]}}